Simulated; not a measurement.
{"formula": "Cu3VS4", "space_group": "P-43m", "property": "the optical frequencies, with the atoms that move in each", "method": {"name": "lattice dynamics at Γ, starting from the crystal as relaxed in AM05", "program": "VASP 6.6.1", "run_in": "AM05", "as_run": ["VASP calculated the vibrations at Γ from displacements in AM05, for the relaxed crystal."], "in_general": "The harmonic frequencies at the zone centre of the primitive cell are calculated in the ground state's own method and magnetic order, for a metal or an insulator. They leave out the longitudinal shift, anharmonicity and the rest of the zone, so they can't show that a crystal is stable. Against 15 or more crystals' measurements, r²SCAN's and HSE06's highest frequency was typically 2 or 3% off, more if soft. Our DFT code gives the force constants, or VASP the forces on displaced atoms, from which our own scripts take them. The scripts impose the crystal's symmetry and the acoustic sum rule, and find the modes."}, "notes": ["VASP calculated the vibrations at Γ from displacements in AM05, for the relaxed crystal."], "values": {"lowest_optical_vibration_at_Γ_in_cm⁻¹": 97, "highest_vibration_at_Γ_without_the_longitudinal_shift_in_cm⁻¹": 453}, "structure": {"cell": {"a": 5.344}, "sites": [["Cu", "3c", 0, 0.5, 0.5], ["V", "1b", 0.5, 0.5, 0.5], ["S", "4e", 0.2627, 0.2627, 0.2627]], "relaxed_in": "AM05", "starting_structure": "a measured one from the Crystallography Open Database"}, "notes_on_the_results": {"notes": ["Optical vibrations at Γ in cm⁻¹, each with the element that has the largest share of its kinetic energy: 97 (×3, 84% Cu), 163 (×3, 91% Cu), 217 (×3, 37% Cu), 272 (×3, 84% S), 294 (×3, 81% S), 311 (×2, 100% S), 394 (100% S), 453 (×3, 50% V). In a polar crystal these are the transverse frequencies.", "Each element's frequency in cm⁻¹, if one of its atoms moved in every primitive cell, all in step, with the other atoms held, as a root mean square over sites and directions: Cu 166, V 346 and S 301. The root mean square of all the frequencies at Γ, with the three acoustic ones as zero, is 266 cm⁻¹."]}, "run_times": {"this_calculation": ["VASP, AM05 forces in one displaced cell for Γ phonons, 8 runs (8 atoms, 128 k-points): 41 to 68 s each on 16 vCPUs, summing to 7.3 min."]}}